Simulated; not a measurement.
{"step": "CHCHCHCHCH* → CHCHCH* + C2H2*", "face": "CoSi₂(111)", "about": "Part of a network of reactions for the thermal atomic layer deposition of CoSi2 on itself. The slab was cut from the crystal at rev-vdW-DF2's lattice (a = 5.349 Å), and is 10.7 Å thick, with its lowest 50% of atoms held and Si outermost. In rev-vdW-DF2 it had the lowest surface energy of 18 endings of 9 low-index faces that aren't polar, each in its smallest cell, at chemical potentials midway between those of the film's equilibria with its two neighbouring solids. In rev-vdW-DF2's tests of this slab with Cl, CO and an adatom, a finer k-mesh than the energies' moved an energy of adsorption by up to 0.02 eV (1.6%), a wider cell (where the site was the same) by 0.01 eV (1.2%), and more held layers by 0.09 eV (7.5%), where the percentages are of those energies' mean size.", "method": "Plane-wave PAW DFT in our DFT code. rev-vdW-DF2 made the structures and vibrations, from starts that learned potentials proposed, and r²SCAN+rVV10, optB88-vdW and RPBE are single points on those structures. optB88-vdW is close kin to rev-vdW-DF2, so their agreement shows little, and RPBE has no dispersion, so it binds large fragments too weakly. A star marks what is adsorbed. Each fragment is alone in its cell on a clean face, where a film that grows is crowded and rough. Energies are electronic, with no zero-point energy unless they say so. The slab is Co36Si72, with its lowest 54 atoms held, in a cell of 1.12 nm² by 27.5 Å, with a dipole correction. Its k-mesh is 2×2 shifted for structures and 3×3 shifted for energies, which are extrapolated from a Gaussian smearing of 0.2 eV. Each energy had a search for lower electronic states. rev-vdW-DF2's also tested for a magnet, and the other methods have spin only where it found one. Wavenumbers are with the slab held still, so by the reduced mass the stretch of a bond to one of its atoms is too low, by up to about half where that atom is much the lighter. Reactants and products are each at their lowest found, and apart, from runs that aren't among those timed here. Atoms count as bonded within 1.22 times the sum of their covalent radii plus 0.1 Å, and hollows of different stacking aren't told apart.", "search": "The learned potential PET-MAD began 18 scans and 40 guesses with the bonds half made, and refined the lowest, which it also tried at 24 other places. Another learned potential climbed from 32 copies of the lowest tops. DFT tried 2 of the lowest paths, and a lower one may exist. Moves between sites and conformers are taken to be faster than the step. One calculator jumped between all these structures, which is the likely cause of any warning on its trajectory's energy.", "known_errors": ["Against 15 barriers of small molecules on Ru, Rh, Ir and NiAl, derived from measurements (three are those of functionals that match molecular beams, one of them RPBE), the mean absolute error was 0.41 eV (46% of the mean size) in rev-vdW-DF2, 0.50 (55%) in r²SCAN+rVV10, 0.35 (39%) in optB88-vdW and 0.16 (18%) in RPBE. On average rev-vdW-DF2 put the 7 from the gas 0.56 eV (77%) too low, the 5 splittings on the surface 0.29 eV (31%) too low and the 3 recombinations 0.28 eV (22%) too high. In rev-vdW-DF2, 29 differences between them of over 0.2 eV (0.87 on average) were 58% off, and 86% had the right sign. So rev-vdW-DF2 missed our pass mark (0.2 eV and 25%, with differences under 50% off and 85% right in sign). RPBE met it. Trends between faces are barely tested. No measured case had a halogen, a precursor or a large ligand, or was on Mo or a silicide.", "A random 162 steps were searched again on PET-MAD alone, about three times as hard and from another seed. In rev-vdW-DF2 its top was over 0.1 eV lower (about 14% of a typical barrier) in 24, and that much higher in 11. Only 10 of the lower ones were converged saddles that lead to the products, and those were at most 0.5 eV lower.", "As a test of the program alone, VASP made r²SCAN+rVV10 single points on the same structures for 1099 steps of smaller fragments without spin. Its barriers differed from our DFT code's by a mean 0.004 eV (0.6% of their mean size), and by at most 0.03."], "outcome": "The top is a saddle that was converged on DFT's forces, with a negative curvature along its mode. DFT relaxations from its two sides gave the structures before and after it. Those could stop at 0.05 eV/Å, so either may be a shelf and no true minimum.", "top_above_the_reactants_eV": {"rev-vdW-DF2": 0.93, "r²SCAN+rVV10": 0.85, "optB88-vdW": 0.94, "RPBE": 0.91, "range": "0.09 eV, 10% of their mean size (0.09 eV without RPBE)"}, "reaction_energy_eV": {"rev-vdW-DF2": -0.11, "r²SCAN+rVV10": -0.22, "optB88-vdW": -0.11, "RPBE": -0.15, "range": "0.11 eV, 75% of their mean size (0.11 eV without RPBE)", "signs": "agree"}, "rates": {"about": "By transition-state theory, at kT/h over the highest in free energy of the top and the two sides, with no tunnelling, diffusion or count of equivalent paths. Where two fragments meet, a constant is per site, and is to be multiplied by both coverages. The adsorbate's atoms vibrate harmonically on a rigid slab, with imaginary modes and those under 50 cm⁻¹ raised to that, which understates the entropy of what is loosely bound.", "°C": [200, 300, 400], "forward": {"rev-vdW-DF2_zero_point_change_to_the_top_eV": -0.08, "rev-vdW-DF2_prefactor_over_the_top_at_300_°C_per_s": "5.5e+12", "log10_rate_constant_per_s": {"rev-vdW-DF2": [3.6, 5.2, 6.4], "r²SCAN+rVV10": [4.5, 6.0, 7.0], "optB88-vdW": [3.5, 5.2, 6.3], "RPBE": [3.8, 5.4, 6.5], "range": [1.0, 0.8, 0.7], "range_without_RPBE": [1.0, 0.8, 0.7]}}, "backward": {"rev-vdW-DF2_zero_point_change_to_the_top_eV": -0.01, "rev-vdW-DF2_prefactor_over_the_top_at_300_°C_per_s": "5.9e+12", "log10_rate_constant_per_s": {"rev-vdW-DF2": [1.7, 3.7, 5.0], "r²SCAN+rVV10": [1.4, 3.4, 4.8], "optB88-vdW": [1.6, 3.6, 5.0], "RPBE": [1.4, 3.4, 4.8], "range": [0.3, 0.3, 0.2], "range_without_RPBE": [0.3, 0.3, 0.2]}}}, "in_rev-vdW-DF2": {"apart": {"CHCHCHCHCH*": "C to 1 Co and 1 Si (×3)", "C2H2*": "C to 1 Co and 1 Si (×2)", "CHCHCH*": "C to 1 Co and 1 Si (×2)"}, "along_the_path": {"before": {"eV_against_the_top_on_the_structures_mesh": -0.56, "parting_C5–C7_Å": 1.52, "bonded": "C to 1 Si (×2); C to 1 Co; C to 1 Co and 1 Si"}, "top": {"eV_against_the_top_on_the_structures_mesh": 0.0, "parting_C5–C7_Å": 2.08, "bonded": "C to 1 Si; C to 1 Co and 1 Si (×3)"}, "after": {"eV_against_the_top_on_the_structures_mesh": -1.03, "parting_C5–C7_Å": 3.63, "bonded": "C to 1 Si; C to 1 Co and 1 Si (×3)"}}, "at_the_top": {"bonds_to_the_slab_Å": {"C1–Si(s)": [1.86], "C5–Si(s)": [2.05], "C5–Co(s)": [2.09], "C7–Si(s)": [1.95], "C7–Co(s)": [2.1], "C9–Si(s)": [1.87], "C9–Co(s)": [2.05]}, "own_bonds_Å": {"C1–C3": 1.35, "C3–C5": 1.47, "C7–C9": 1.42}, "bader_charge_e": -2.35, "bader_charges_e": {"C1": -0.7, "C3": 0.01, "C5": -0.48, "C7": -0.6, "C9": -0.79}, "work_function_eV": {"clean": 5.15, "with_it": 4.45}, "d_band_centre_of_the_bonded_atoms_when_clean_eV": -1.26, "largest_move_of_a_slab_atom_Å": 0.19, "wavenumbers_cm-1": "261i 118 184 259 345 372 403 447 489 527 611 690 716 775 906 916 937 991 1076 1104 1178 1209 1221 1287 1506 2915 2965 2984 2998 3071", "structure_Å": "C1 0.00 0.00 1.80; H2 -0.72 -0.48 2.47; C3 0.87 0.93 2.25; H4 0.88 1.23 3.31; C5 1.82 1.63 1.38; H6 2.72 1.94 1.95; C7 0.90 3.49 1.35; H8 1.43 4.09 2.10; C9 -0.52 3.62 1.31; H10 -0.94 4.34 2.03; Si(s) 0.14 -0.36 -0.01; Co(s) 2.05 0.85 -0.55; Si(s) 2.11 3.02 -0.11; Co(s) 0.22 4.18 -0.52; Si(s) -1.75 2.93 0.08"}}, "run_times": ["a search for a fragment's poses with the learned potential PET-MAD (118 atoms): 981 s on 16 vCPUs (AMD EPYC).", "a search for a step's saddles with the learned potential PET-MAD (118 atoms): 1,295 s on 16 vCPUs (AMD EPYC).", "rev-vdW-DF2 search for a saddle and its ends in our DFT code, with the learned potential PET-MAD choosing the steps, 2 runs (118 atoms): 769 to 843 s each on 16 vCPUs (AMD EPYC).", "rev-vdW-DF2 relaxation of a slab in our DFT code (108 atoms): 32 s on 16 vCPUs (AMD EPYC).", "rev-vdW-DF2 single point on a slab in our DFT code, with a search for lower electronic states, 3 runs (108 to 118 atoms): 19 to 297 s each on 16 vCPUs (AMD EPYC).", "r²SCAN+rVV10 single point on a slab in our DFT code, with a search for lower electronic states, 2 runs (108 to 118 atoms): 115 to 192 s each on 16 vCPUs (AMD EPYC).", "optB88-vdW single point on a slab in our DFT code, with a search for lower electronic states, 2 runs (108 to 118 atoms): 45 to 80 s each on 16 vCPUs (AMD EPYC).", "RPBE single point on a slab in our DFT code, with a search for lower electronic states, 2 runs (108 to 118 atoms): 34 to 54 s each on 16 vCPUs (AMD EPYC).", "searches for saddles and their ends with a learned potential, and not DFT (118 atoms): 23 s on one shared H100.", "rev-vdW-DF2 force constants of an adsorbate by finite differences in our DFT code, 2 runs (118 atoms): 608 to 609 s each on 16 vCPUs (AMD EPYC)."]}